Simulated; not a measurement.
{"formula": "BiRuO4", "space_group": "C2/c", "property": "altermagnetism and spin splitting", "method": {"name": "r²SCAN", "program": "dft", "known_error": "Its classing of a given order agreed with a second analysis for all 137 antiferromagnets in our tests, and r²SCAN overstated the largest splitting by 40% in the one metal that we set against photoemission (Yang et al., arXiv:2405.12575)."}, "notes": ["In the calculated order, spins are opposed in all of the Ru–Ru pairs at 3.62 Å and in none at 4.84 Å. The real crystal's pattern can be another.", "A mean splitting is over a k-mesh with points where symmetry allows no splitting, which in our tests made it typically 5% too low, and can hide most of a small one.", "The remaining notes are on the crystal's structure and ground state.", "The magnetic orders were compared without spin–orbit coupling, which is strong on Ru, and can change which is lowest.", "r²SCAN can choose the wrong magnetic order, or give one to a crystal that really has none."], "caution": "The crystal's structure or ground state is in some doubt; see the notes after the results.", "values": {"is_altermagnet": true, "largest_spin_moment_within_a_sphere_μB": 1.35, "wave_type": "d", "mean_splitting_in_the_top_1_eV_of_filled_states_eV": 0.104, "mean_splitting_in_the_bottom_1_eV_of_empty_states_eV": 0.094, "largest_splitting_in_those_filled_states_eV": 0.522, "is_clearly_below_other_sorts_of_order": true, "best_other_order_less_best_altermagnet_meV_per_magnetic_atom": 21}, "structure": {"cell": {"a": 11.837, "b": 4.838, "c": 5.386, "beta": 105.18}, "sites": [["Bi", "4e", 0, 0.2546, 0.25], ["Ru", "4c", 0.25, 0.25, 0], ["O", "8f", 0.0964, 0.4055, 0.9605], ["O", "8f", 0.1914, 0.0446, 0.6802]], "relaxed_in": "r²SCAN", "starting_structure": "a calculated one from the Open Quantum Materials Database"}, "ground_state": {"method": "r²SCAN", "program": "dft", "energy_above_hull_meV_per_atom": 0, "magnetic_order": "antiferromagnetic"}, "notes_on_the_results": {"notes": ["It is an altermagnet, of d-wave type. No translation or inversion takes one spin's atoms to the other's, but a twofold rotation does. So the two spins' bands are split, with a sign that changes across two surfaces through Γ. Of the orders that were searched, the best that isn't an altermagnet lies 22 meV per Ru higher. That compares the best order of each sort on the structure and k-points of the search's rougher runs, and so leaves out what each gains by relaxing. An order that alternates from cell to cell is no altermagnet. For each of the 5 distinct ways to double the cell, the one that is most like this order was also run, with no atom moved from this order's own relaxed structure. The lowest of those, which alternates across the (100) planes, lies 21 meV per Ru higher. The energy that is given for the best other order counts the lowest of the doubled cells too.", "The splittings leave out spin–orbit coupling, and are between each band and the same band of the other spin at its k-point. The largest splitting found in the top 1 eV of the filled states is 0.52 eV, between −0.58 and −0.06 eV from the valence top, at a point near k = (0.57, 0.42, −0.01). Bands are paired in order of energy, which understates a splitting where they cross. Here k is in the reciprocal axes of the conventional cell.", "The remaining notes are on the crystal's structure and ground state.", "Without a U, the gap in r²SCAN of a compound with moments on an open d shell can be several times too narrow."]}, "run_times": {"this_property": ["r²SCAN single point, 6 runs (spin-polarised): from 8 s (12 atoms, 128 k-points) to 29 s (24 atoms, 64 k-points) on 16 vCPUs, summing to 1.7 min."]}}